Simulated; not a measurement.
{"formula": "CaTe2", "space_group": "I4/mcm", "property": "refractive index and optical absorption", "method": {"name": "r²SCAN+rVV10 by independent particles, moved to HSE06's gap, without excitons, local fields, phonons or spin–orbit coupling", "program": "dft", "known_error": "In our tests on 54 crystals with direct gaps over 1.2 eV, it missed the refractive index measured below the gap by 3% on average, while Abbe numbers were about a quarter too high, and absorption near the edge was often only half the measured."}, "notes": ["Local fields, which are strong in a molecule or a molecular ion, would lower the index most along its bonds, and can halve the birefringence. If p, d or f levels of Te form a band edge, spin–orbit coupling mixes them, which can brighten a weak or forbidden transition, though not one that parity forbids, and can shrink the spread between polarisations.", "Coordinates of k are in the reciprocal axes of the conventional cell."], "caution": "Some of these results are doubtful; see the notes after them.", "structure": {"cell": {"a": 6.855, "c": 7.898}, "sites": [["Ca", "4a", 0, 0, 0.25], ["Te", "8h", 0.1438, 0.6438, 0]], "relaxed_in": "r²SCAN+rVV10", "starting_structure": "a calculated one from the Alexandria database"}, "values": {"refractive_index_at_long_wavelengths": 3.1, "electronic_permittivity": 9.61, "refractive_index_at_589_nm": 4.15, "refractive_index_at_589_nm_by_polarisation": {"across c": 4.63, "along c": 2.98}, "birefringence_at_long_wavelengths": 0.859, "birefringence_at_589_nm": 1.654, "abbe_number": null, "onset_of_direct_absorption_at_1_per_μm_eV": 1.93, "onset_above_band_gap_eV": 1.29, "onset_of_direct_absorption_at_10_per_μm_eV": 2.15, "direct_absorption_at_589_nm_per_μm": 6.5, "efficiency_of_an_ideal_solar_cell_0.5_μm_thick_by_direct_absorption_percent": 5.1}, "ground_state": {"method": "r²SCAN+rVV10", "program": "dft", "energy_above_hull_meV_per_atom": 46, "magnetic_order": "none"}, "notes_on_the_results": {"notes": ["Every transition is moved up by 0.40 eV, which makes the least direct gap 1.89 eV, as in HSE06. The band gap in HSE06 is 0.64 eV, and without phonons nothing is absorbed between the two.", "The transition across r²SCAN+rVV10's least direct gap, at a point near k = (0.81, 0.16, 0), is forbidden or nearly so: its Kane energy 2|p|²/m is under 0.01 eV. The first transition at that point whose mean Kane energy is 1 eV or more lies 1.88 eV higher.", "Some polarisation reaches 1 per μm at 1.92 eV, and at 2.07 eV all of them do, a spread of 0.15 eV. By axis, it is first reached at 1.92 eV across c and 2.07 eV along c.", "Up to 9 eV, the mean ε₂, smoothed by 0.1 eV, has peaks of 10 at 2.5 eV, 17 at 3.2 eV and 11 at 4.8 eV.", "Light of 589 nm lies above the direct gap, so the index there is the real part of a complex one, which we haven't tested and which can change fast with the wavelength. The mean index doesn't rise from 656 nm to 486, where it is 3.81 and 3.40, so it has no Abbe number.", "Sunlight (AM1.5G) offers 61.1 mA/cm² above the band gap of 0.64 eV, of which a film 500 nm thick on a mirror, with no reflection at its front, absorbs 16.4 by direct transitions. With only the radiative loss of a perfect absorber with that gap, a film's efficiency would be 5.1%. With so indirect a gap a real film also absorbs with a phonon's help, as silicon does, and could be far more efficient.", "Spin–orbit coupling, which is left out, narrows the least direct gap by 0.13 eV, and may move the onsets by as much.", "The onsets share the error of HSE06's gap. In our tests on 27 semiconductors to which it gave under 1 eV, HSE06 missed the measured gap by 0.2 eV on average.", "The remaining notes are on the crystal's structure and ground state.", "Learned potentials relaxed some other structures of this formula and put them higher, and DFT didn't calculate them, so one may still be lower.", "In r²SCAN+rVV10, a gap as narrow as this crystal's is often half the real one, or less."]}, "run_times": {"this_property": ["HSE06 single point with band energies (6 atoms, 5×5×5 k-mesh, bands at 7 k-points): 21 s on 16 vCPUs (AMD EPYC).", "r²SCAN+rVV10 single point with independent-particle optics (6 atoms, 192 k-points, 48-point k-mesh for the optics, 85 bands, k·p interpolation between the k-points): 42 s on 4 vCPUs (AMD EPYC).", "r²SCAN+rVV10 single point with independent-particle optics (6 atoms, 192 k-points, 1 k-point for the optics, 21 empty bands): 15 s on 4 vCPUs (AMD EPYC).", "Together these used 9.4 vCPU-minutes."]}}